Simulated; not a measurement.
{"material": "amorphous SiO₂/largely crystalline HfO₂ with an oxide layer of Sc, at 10.9×10¹⁴ cations/cm²", "family": "thinner and thicker dipole layers between amorphous silica and largely crystalline hafnia", "design": {"dopant": "Sc", "codopant": null, "share": 50, "cations": 12}, "added_cations_1e14_per_cm2": {"Sc": 10.88}, "method": "Learned potentials made this structure. NEP89 quenched the two films, and PET-MAD relaxed them, and then, with every mass set to 25 u, melted the middle of the stack at 5000 K, held it at 3200 K for 4.5 ps, cooled it to 1400 K in 9 ps and then to 100 K, and relaxed it. r²SCAN at 500 eV (PAW, Γ point, dipole correction) then relaxed it for up to 12 steps, towards 0.12 eV/Å. Atoms tagged 0 stayed where the potentials put them, and those tagged 2 moved as one body. The undoped stacks' and crystalline oxides' values were calculated beforehand in the DFT code, with the same PAW files. A threshold shift is the vacuum step of a blank, which is the same stack with a layer of HfO₂, less this stack's. The blank's layer has as many cations as this one. What HSE06 adds to the blank is taken from a blank with eight. No cell was tested for whether bonds still join the silica to the hafnia.", "check_against_measurements": "At this dose the method failed its check. With La, Al and Y, mean shifts from the blank were 0.37 V off, where predicting no shift gives 0.29, though the three came out in the measured order. From the stack with no layer, which wasn't the check's zero, they were 0.20 V off. The measured values were interpolated or scaled from other doses, and the other elements and quantities are unchecked at this one. Measured with Sc alone, in other stacks: −0.05 V for a whole film of its oxide, with fixed charge taken out (Adachi et al., ECS Transactions 11(4), 157, 2007).", "limits": "There is no silicon channel, gate metal or fixed charge, and the layer was put at the interface by hand. The potentials have no explicit long-range electrostatics. PET-MAD's energies favour large dipoles more than r²SCAN's do, so it probably exaggerates differences between layers. The slab's free faces can set its gap. The melt's height is fixed by an assumed volume for each oxide, which the added thickness mostly repeats.", "note": "This is one small glass. Its step scatters from glass to glass by 0.6 to 1.2 V, depending on the layer, so only the mean of many is a prediction. A state's shares are as the DFT code divides it among the atoms, and another division would give other shares.", "zero_of_the_shifts": "The blank only adds HfO₂ to HfO₂, which should shift nothing, yet its vacuum step lies 0.41 ± 0.05 V from that of the stack with no layer, for an unknown cause. So the zero of these shifts is unsure by about that much, and those from the blank were mostly more negative than the measured ones. This layer's mean shift is negative from the blank and positive from the stack with no layer, so the calculation doesn't show which way it moves a threshold.", "threshold_shift_of_all_cells_V": {"mean": -0.152, "standard_error": 0.078, "cells": 127, "mean_from_the_stack_with_no_layer": 0.263}, "r2SCAN": {"vacuum_step_hafnia_less_silica_eV": -2.129, "slab_gap_eV": 4.107, "highest_filled_state_shares": {"Si": 0.03, "O": 0.95, "Hf": 0.0, "Sc": 0.02}, "lowest_empty_state_shares": {"Si": 0.0, "O": 0.28, "Hf": 0.1, "Sc": 0.61}, "threshold_shift_V": -0.454, "largest_force_left_eV_per_angstrom": 0.073, "dopants": {"Sc": {"effective_coordination_number": 4.85, "oxygen_bond_angstrom": 2.072, "share_of_its_oxygens_on_Si": 0.37, "share_of_its_oxygens_on_Hf": 0.6}}, "Si_O_Si_bridges": 39, "oxygens_on_one_Si": 18, "O_O_bonds": 0}, "structure_from_the_learned_potentials": {"cell_angstrom": [10.5, 10.5, 30.0], "elements": "Si O O O O O Si O O O O O Si Si O Si O O O Si O O O Si O Si Si Si O O Si Si O Si Si Si O O O Si Si O Si O O Si O O O O O Si O Si O O O O Si O Si O Si O O O O O O O O O O O O O O O Hf Hf O O O O O Hf Hf Hf Hf O O O O O O O Hf O Hf Hf O Hf O Hf Hf O O O O O Hf O O O O O O Hf O O O Hf O O Hf Hf O Hf O O Hf O Hf Hf O Hf O O O O O O Hf Hf O Sc O O O Sc O Sc O Sc O O Sc O Sc Sc O O O O Sc O O Sc Sc O Sc O O Sc", "tags": "110111110011111110000100100001110110001000001000001010101010001011100111111222121221212111212211212222212221112112122112121111122212212211122211111111111111111111111111111111", "positions_angstrom": [[9.561, 0.996, 11.777], [8.645, 5.963, 13.999], [5.498, 1.942, 7.886], [3.656, 7.136, 12.741], [9.288, 1.988, 13.062], [3.741, 7.617, 10.127], [2.509, 6.761, 9.537], [1.622, 6.983, 15.831], [8.62, 5.064, 6.786], [3.021, 6.167, 8.092], [0.416, 0.177, 12.345], [10.196, 5.007, 10.494], [3.871, 8.298, 11.605], [7.129, 9.058, 15.006], [4.302, 7.43, 15.228], [8.728, 7.361, 13.218], [7.944, 4.502, 11.76], [2.45, 4.68, 5.883], [6.457, 4.384, 8.115], [3.416, 8.642, 6.347], [3.221, 0.674, 7.526], [8.115, 5.895, 9.362], [1.993, 8.897, 7.143], [6.089, 3.212, 7.064], [8.618, 5.268, 17.258], [8.752, 9.887, 7.408], [2.376, 6.126, 6.577], [6.188, 8.374, 7.898], [5.011, 3.895, 6.06], [3.747, 1.602, 9.983], [1.1, 4.633, 11.264], [3.212, 2.484, 11.26], [9.232, 0.253, 6.109], [8.714, 5.576, 10.791], [2.102, 5.449, 15.814], [0.744, 7.982, 7.67], [3.233, 3.182, 7.879], [9.786, 8.64, 7.581], [1.13, 7.59, 9.201], [7.53, 5.58, 7.902], [8.826, 3.444, 6.687], [0.48, 1.343, 7.726], [0.002, 1.269, 6.167], [3.533, 9.895, 5.317], [2.146, 5.736, 10.722], [3.462, 3.5, 6.279], [7.404, 2.807, 6.216], [4.726, 8.61, 7.28], [8.807, 0.345, 8.728], [3.287, 2.171, 5.373], [5.637, 5.57, 13.751], [3.953, 1.818, 8.428], [7.381, 8.324, 13.508], [2.821, 0.724, 5.92], [0.63, 4.57, 12.799], [9.991, 2.781, 5.76], [4.378, 3.466, 11.719], [9.069, 2.975, 8.229], [4.212, 6.313, 14.03], [6.768, 6.92, 7.48], [9.789, 1.638, 8.786], [0.836, 6.633, 6.739], [2.057, 10.475, 12.545], [7.237, 9.408, 7.234], [2.606, 9.334, 11.578], [10.028, 1.764, 10.397], [1.831, 3.239, 10.843], [3.229, 7.18, 5.666], [1.272, 0.677, 5.406], [6.505, 0.013, 18.655], [6.326, 1.985, 16.672], [6.394, 8.59, 9.472], [1.509, 7.173, 19.065], [3.763, 3.631, 19.103], [9.043, 1.771, 20.995], [10.166, 5.343, 24.634], [2.109, 5.348, 24.673], [7.678, 3.6, 22.865], [2.661, 1.814, 19.133], [0.961, 0.093, 24.254], [6.604, 7.139, 18.79], [10.204, 3.592, 22.677], [2.111, 8.842, 24.673], [0.954, 2.445, 17.938], [4.911, 5.354, 24.615], [10.483, 0.076, 20.594], [3.542, 8.847, 23.139], [9.887, 3.639, 16.956], [2.753, 5.499, 19.176], [3.832, 8.812, 20.983], [4.913, 1.854, 24.617], [1.078, 4.93, 20.105], [10.203, 7.094, 22.677], [4.952, 7.099, 22.657], [1.116, 1.89, 20.603], [6.538, 2.563, 13.772], [8.794, 5.35, 23.161], [4.056, 7.15, 18.919], [8.794, 1.85, 23.161], [0.962, 7.095, 24.256], [7.68, 7.102, 22.866], [6.202, 0.102, 24.249], [4.911, 8.852, 24.613], [2.662, 8.845, 19.339], [0.963, 3.594, 24.256], [2.423, 0.094, 22.855], [4.951, 3.598, 22.66], [1.459, 10.492, 18.918], [9.137, 5.321, 20.96], [3.81, 5.506, 20.955], [6.204, 3.601, 24.248], [3.794, 1.82, 17.262], [6.386, 1.806, 20.652], [7.351, 5.352, 24.678], [3.801, 1.798, 20.981], [2.426, 3.598, 22.858], [10.167, 8.85, 24.633], [5.056, 0.281, 17.205], [9.102, 3.502, 18.978], [2.113, 1.844, 24.673], [8.371, 10.446, 11.598], [6.204, 7.102, 24.246], [6.418, 5.398, 20.714], [9.103, 7.165, 19.135], [5.329, 7.093, 20.562], [7.865, 5.418, 19.222], [9.221, 0.06, 18.95], [3.543, 1.847, 23.141], [7.354, 1.854, 24.683], [7.676, 0.104, 22.867], [7.605, 1.739, 15.163], [7.351, 8.853, 24.679], [3.542, 5.349, 23.141], [5.295, 0.137, 20.62], [2.423, 7.097, 22.854], [8.794, 8.853, 23.16], [9.129, 8.874, 21.02], [5.772, 5.318, 16.644], [3.961, 0.124, 19.11], [4.95, 0.1, 22.66], [10.171, 1.844, 24.63], [10.202, 0.09, 22.674], [10.486, 7.128, 20.518], [10.326, 3.451, 20.61], [8.528, 3.671, 15.236], [2.514, 8.66, 15.618], [0.684, 9.741, 16.179], [5.232, 9.075, 11.893], [5.923, 10.076, 15.426], [6.018, 3.986, 12.586], [8.365, 10.188, 15.002], [5.254, 3.602, 20.604], [10.025, 8.172, 13.619], [7.502, 5.609, 15.657], [6.392, 8.877, 20.756], [2.053, 9.918, 14.06], [5.198, 7.191, 17.072], [3.768, 9.099, 17.167], [9.353, 4.015, 13.358], [0.103, 0.573, 17.474], [8.562, 7.068, 11.59], [1.138, 8.879, 20.801], [3.108, 5.203, 14.535], [7.076, 7.768, 16.019], [5.024, 3.569, 17.36], [3.036, 5.159, 17.164], [6.487, 3.655, 18.823], [7.046, 8.995, 11.229], [7.867, 8.824, 19.368], [2.817, 1.378, 12.391], [7.718, 1.834, 19.207], [0.817, 4.452, 15.868], [9.217, 1.748, 16.605], [10.388, 9.881, 14.371]]}, "structure_after_r2SCAN": {"cell_angstrom": [10.5, 10.5, 30.0], "elements": "Si O O O O O Si O O O O O Si Si O Si O O O Si O O O Si O Si Si Si O O Si Si O Si Si Si O O O Si Si O Si O O Si O O O O O Si O Si O O O O Si O Si O Si O O O O O O O O O O O O O O O Hf Hf O O O O O Hf Hf Hf Hf O O O O O O O Hf O Hf Hf O Hf O Hf Hf O O O O O Hf O O O O O O Hf O O O Hf O O Hf Hf O Hf O O Hf O Hf Hf O Hf O O O O O O Hf Hf O Sc O O O Sc O Sc O Sc O O Sc O Sc Sc O O O O Sc O O Sc Sc O Sc O O Sc", "tags": "110111110011111110000100100001110110001000001000001010101010001011100111111222121221212111212211212222212221112112122112121111122212212211122211111111111111111111111111111111", "positions_angstrom": [[9.69, 1.012, 11.784], [8.797, 6.001, 13.931], [5.498, 1.942, 7.886], [3.81, 7.148, 12.673], [9.44, 1.986, 13.092], [3.825, 7.647, 10.076], [2.56, 6.808, 9.522], [1.793, 7.03, 15.767], [8.62, 5.064, 6.786], [3.021, 6.167, 8.092], [0.573, 0.21, 12.302], [10.315, 5.005, 10.39], [3.999, 8.326, 11.548], [7.337, 9.105, 14.919], [4.485, 7.472, 15.155], [8.911, 7.389, 13.136], [8.105, 4.517, 11.725], [2.45, 4.68, 5.883], [6.457, 4.384, 8.115], [3.416, 8.642, 6.347], [3.221, 0.674, 7.526], [8.153, 5.89, 9.345], [1.993, 8.897, 7.143], [6.089, 3.212, 7.064], [8.79, 5.339, 17.151], [8.752, 9.887, 7.408], [2.376, 6.126, 6.577], [6.188, 8.374, 7.898], [5.011, 3.895, 6.06], [3.801, 1.6, 9.987], [1.203, 4.663, 11.203], [3.318, 2.519, 11.251], [9.232, 0.253, 6.109], [8.846, 5.584, 10.729], [2.248, 5.488, 15.735], [0.744, 7.982, 7.67], [3.233, 3.182, 7.879], [9.786, 8.64, 7.581], [1.163, 7.616, 9.205], [7.53, 5.58, 7.902], [8.826, 3.444, 6.687], [0.48, 1.343, 7.726], [0.002, 1.269, 6.167], [3.533, 9.895, 5.317], [2.247, 5.778, 10.711], [3.462, 3.5, 6.279], [7.404, 2.807, 6.216], [4.726, 8.61, 7.28], [8.807, 0.345, 8.728], [3.287, 2.171, 5.373], [5.803, 5.586, 13.702], [3.953, 1.818, 8.428], [7.566, 8.357, 13.428], [2.821, 0.724, 5.92], [0.732, 4.648, 12.736], [9.991, 2.781, 5.76], [4.491, 3.509, 11.674], [9.069, 2.975, 8.229], [4.381, 6.344, 13.968], [6.768, 6.92, 7.48], [9.789, 1.638, 8.786], [0.836, 6.633, 6.739], [2.215, 10.513, 12.496], [7.237, 9.408, 7.234], [2.753, 9.385, 11.512], [10.076, 1.787, 10.388], [1.933, 3.259, 10.834], [3.229, 7.18, 5.666], [1.272, 0.677, 5.406], [6.778, 0.114, 18.54], [6.489, 2.063, 16.513], [6.44, 8.571, 9.471], [1.788, 7.268, 18.927], [4.025, 3.718, 19.022], [9.356, 1.871, 20.89], [10.491, 5.419, 24.528], [2.434, 5.424, 24.567], [8.002, 3.676, 22.759], [2.934, 1.897, 19.054], [1.286, 0.169, 24.148], [6.883, 7.237, 18.702], [10.528, 3.668, 22.57], [2.435, 8.918, 24.567], [1.153, 2.57, 17.906], [5.235, 5.43, 24.509], [10.783, 0.148, 20.497], [3.866, 8.923, 23.032], [10.055, 3.714, 16.868], [3.007, 5.588, 19.092], [4.137, 8.881, 20.866], [5.237, 1.93, 24.51], [1.347, 5.119, 20.124], [10.528, 7.17, 22.571], [5.276, 7.175, 22.55], [1.42, 1.989, 20.534], [6.734, 2.59, 13.655], [9.119, 5.426, 23.055], [4.327, 7.201, 18.808], [9.118, 1.926, 23.054], [1.286, 7.171, 24.149], [8.004, 7.178, 22.759], [6.526, 0.178, 24.142], [5.235, 8.928, 24.506], [2.948, 8.93, 19.225], [1.287, 3.67, 24.149], [2.748, 0.17, 22.749], [5.275, 3.674, 22.554], [1.736, 10.594, 18.824], [9.402, 5.39, 20.876], [4.098, 5.59, 20.858], [6.528, 3.677, 24.142], [3.996, 1.889, 17.182], [6.696, 1.87, 20.579], [7.675, 5.428, 24.572], [4.112, 1.873, 20.876], [2.75, 3.674, 22.752], [10.491, 8.926, 24.526], [5.299, 0.378, 17.107], [9.354, 3.627, 18.903], [2.437, 1.92, 24.567], [8.507, 10.456, 11.627], [6.528, 7.178, 24.139], [6.69, 5.468, 20.599], [9.397, 7.218, 19.044], [5.615, 7.174, 20.453], [8.136, 5.501, 19.134], [9.495, 0.148, 18.874], [3.867, 1.923, 23.035], [7.678, 1.93, 24.577], [8.0, 0.18, 22.76], [7.815, 1.777, 15.041], [7.675, 8.929, 24.573], [3.866, 5.425, 23.034], [5.596, 0.21, 20.511], [2.747, 7.173, 22.747], [9.118, 8.929, 23.053], [9.434, 8.961, 20.915], [5.92, 5.416, 16.596], [4.244, 0.206, 19.013], [5.274, 0.176, 22.553], [10.495, 1.92, 24.523], [10.526, 0.166, 22.568], [10.798, 7.176, 20.408], [10.625, 3.544, 20.501], [8.666, 3.716, 15.177], [2.71, 8.698, 15.566], [0.9, 9.806, 16.121], [5.353, 9.103, 11.883], [6.13, 10.123, 15.326], [6.162, 4.007, 12.5], [8.58, 10.213, 14.937], [5.54, 3.665, 20.493], [10.211, 8.187, 13.552], [7.641, 5.639, 15.564], [6.698, 8.96, 20.655], [2.234, 9.921, 13.994], [5.445, 7.322, 16.982], [4.006, 9.165, 17.091], [9.491, 4.054, 13.313], [0.351, 0.675, 17.395], [8.743, 7.079, 11.518], [1.442, 8.953, 20.686], [3.275, 5.241, 14.478], [7.289, 7.825, 15.937], [5.241, 3.632, 17.265], [3.123, 5.148, 17.102], [6.739, 3.686, 18.713], [7.15, 9.043, 11.184], [8.167, 8.9, 19.266], [2.956, 1.43, 12.409], [8.013, 1.911, 19.124], [0.949, 4.503, 15.724], [9.396, 1.81, 16.562], [10.582, 9.892, 14.314]]}, "run_times": ["melt and quench of 2 cells with the learned potential PET-MAD, 64 runs (174 atoms): 2,165 to 7,647 s each on 4 vCPUs (AMD EPYC, Intel Xeon).", "r²SCAN relaxation, 128 runs (174 atoms): 92 to 1,336 s each on 16 vCPUs (AMD EPYC, Intel Xeon).", "HSE06 single point, 4 runs (174 atoms): 486 to 856 s each on 16 vCPUs (AMD EPYC, Intel Xeon)."]}